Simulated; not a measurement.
{"material": "amorphous Si₁₄S₅₆Te₃₀", "family": "infrared chalcogenide glasses", "design": {"base": "S", "second": "Te", "second_percent": 30, "third": "Si", "third_percent": 14, "fourth": null, "fourth_percent": 0}, "nominal_atomic_percent": {"S": 56.0, "Si": 14.0, "Te": 30.0}, "method": "A learned potential (a NEP) cooled 6 melts of about 100 atoms (starting temperature 1200 K) at 0.7 K/ps, under 0.3 GPa, and another, PET-MAD, annealed them. r²SCAN+rVV10 then relaxed each glass's atoms and volume at 0 K. The melts were cooled under a load, which was chosen to bring six trial glasses near their measured densities. So fast a quench leaves more disorder than a real glass has, and the composition may really crystallise or unmix. The cells were relaxed in r²SCAN+rVV10 at one k-point, without spin, first by VASP and then more tightly by our DFT code, which moved a cell's atoms by up to 2.48 Å. The density, the neighbours, the spectrum and HSE06's levels are our DFT code's, of the cells as it left them. The moduli, the formation energy and any dielectric constant are VASP's, of the cells as VASP had left them. A cell counts as relaxed if no force is over 0.15 eV/Å. A learned potential proposes how the ions follow a strain or a field, and directions in which it slides are pinned. That can leave one cell's modulus a fifth too high. The moduli are Voigt's averages, an upper bound. Neighbours are counted within 0.4 Å of the sum of their covalent radii but not across four-membered rings, and their means are over the atoms. The mean bond length averages each kind of bond's median. The formation energy is from the elements' crystals and molecules, whose runs had their own cutoff and k-meshes, with no correction. The electrons' responses are plain r²SCAN's. The spectrum is our DFT code's, of independent electrons on a 2×2×2 mesh, with the empty bands raised by HSE06's shift. Tauc's line is fitted where α is 100,000 to 400,000 per cm. The index is at 1550 nm, from that spectrum alone. The index leaves out the defects' absorption, below the Tauc gap or under 0.25 eV in r²SCAN. From that cut up to the foot of the range of Tauc's fit, or to 0.2 eV above the cut if that is higher, ε₂ is capped by a curve of Tauc's form, (1 − cut/E)², which is scaled to meet the spectrum there, so that ε₂ falls to zero with no step. That shape is a choice. The index's standard error holds the cut and the cap still. A nearly gapless cell's index can be a fifth from the others'. The gap between a cell's HSE06 levels is left out where its gap at Γ in r²SCAN+rVV10 is under 0.25 eV, as such a cell may have a lower state with spin. In plain r²SCAN the mean gap of the cells whose HSE06 gaps are given is 0.31 eV at Γ, but 0.20 eV on the spectrum's mesh, so a gap at Γ can overstate a cell's band gap.", "check_against_measurements": {"summary": "Against measurements on chalcogenide films and glasses, this method's mean error, and its root-mean-square error in a change, were: density 3% low and 4% (32 cases, and 1 with no value); Young's modulus 14% low and 20% (32 cases); index 7% high and 11% (18 cases); dielectric constant κ 4% high and 24% (8 cases, and 2 with no value); Tauc gap 22% low and 29% (27 cases). Over amorphous materials of all sorts, they were 1% high and 2% for 50 bond lengths, and 1% high and 13% for 53 coordination numbers. Between like materials the Tauc gap did no better than predicting no change. There were too few cases to judge dielectric constant κ. No formation energy or thermal conductivity was compared. The check didn't have the cap on the spectrum, or our DFT code's relaxation, spectra and levels, so the errors with those are untested.", "properties": {"density": {"bar": "met", "least_change_taken_as_resolved": "10%"}, "Young's modulus": {"bar": "missed, with an error in a change of 20%, against a bar of 13% and 44% for predicting no change", "least_change_taken_as_resolved": "22%"}, "refractive index": {"bar": "missed, with an error in a change of 11%, against a bar of 3.5% and 22% for predicting no change", "least_change_taken_as_resolved": "13%"}, "mean bond length": {"bar": "missed, with an error in a change of 2.7% among films, against a bar of 2% and 22% for predicting no change", "least_change_taken_as_resolved": "4%"}, "mean coordination number": {"bar": "missed, with an error in a change of 13% (15% among films), against a bar of 10% and 69% for predicting no change", "least_change_taken_as_resolved": "17%"}}, "failed": {"Tauc gap, between like materials": "an error in a change of 29%, against a bar of 9% and 24% for predicting no change"}}, "density_g_per_cm3": {"mean": 3.371, "standard_error": 0.022, "cells": 6}, "youngs_modulus_gpa": null, "refractive_index": {"mean": 2.712, "standard_error": 0.033, "cells": 6}, "tauc_gap_ev": {"mean": 1.104, "standard_error": 0.08, "cells": 6}, "mean_coordination": {"mean": 2.37, "standard_error": 0.02, "cells": 6}, "mean_bond_length_angstrom": {"mean": 2.325, "standard_error": 0.01, "cells": 6}, "formation_energy_ev_per_atom": {"mean": -0.193, "standard_error": 0.003, "cells": 6}, "reuss_lower_bound_on_youngs_modulus_gpa": null, "neighbours": {"S": {"S": {"number": 0.405, "median_distance_angstrom": 2.065}, "Si": {"number": 1.0, "median_distance_angstrom": 2.14}, "Te": {"number": 0.577, "median_distance_angstrom": 2.459}}, "Si": {"S": {"number": 4.0, "median_distance_angstrom": 2.14}}, "Te": {"S": {"number": 1.078, "median_distance_angstrom": 2.459}, "Te": {"number": 1.256, "median_distance_angstrom": 2.799}}}, "spectrum": {"note": "Near and below the gap it includes the defect states that so fast a quench leaves. There one cell's transition can dominate, and so coarse a mesh can exaggerate it. Points that those lowest transitions dominate are left out.", "photon_energy_ev": [0.1, 1.1, 1.6, 2.1, 2.6, 3.1, 3.6, 4.1], "epsilon_2": [0.0, 2.375, 2.248, 3.819, 5.655, 6.751, 6.926, 6.139]}, "each_cells_hse06_gap_between_levels_at_gamma_ev": [0.583, null, 0.419, 0.508, 0.595, 0.593], "hse06_shift_of_the_spectrum_ev": 0.398, "each_cells_refractive_index": [2.739, 2.68, 2.775, 2.729, 2.558, 2.783], "notes_on_the_results": {"why_null": "Values of youngs_modulus_gpa and reuss_lower_bound_on_youngs_modulus_gpa that aren't known to be sound are left out.", "remarks": ["Cell 1 gave no response to a field. As VASP had left it, its gap in r²SCAN is under 0.25 eV, which is too narrow for a finite field.", "Cell 2 gave no response to a field. As VASP had left it, its gap in r²SCAN is under 0.25 eV, which is too narrow for a finite field.", "Cell 3 gave no response to a field. As VASP had left it, its gap in r²SCAN is under 0.25 eV, which is too narrow for a finite field.", "Cell 4 gave no elastic constants. They came out unstable, which this method's noise can cause.", "Cell 4 gave no response to a field. As VASP had left it, its ε∞ was very uneven or far too large, as a level in the gap can make it, and is left out.", "Cell 6 gave no elastic constants. The learned potential, which proposes the ions' moves, kept sliding into other minima.", "HSE06's highest filled and lowest empty levels at Γ may be a defect's.", "HSE06's shift is how much further apart it puts the six levels on each side of the gap, on average, than r²SCAN does.", "Tauc's line is fitted to the cells' mean r²SCAN spectrum of independent electrons, raised by HSE06's shift, where α is 100,000 to 400,000 cm⁻¹.", "The cells that have a spectrum have a mean density of 3.371 g/cm³.", "The index depends on the place and the shape of its cut. With a linear ramp from 0.2 eV below the cut to 0.2 eV above it, in place of the cap, it would be 2.840."]}, "run_times": ["melt and quench on a learned NEP in LAMMPS, and an anneal on PET-MAD-S 1.6, 6 runs (100 atoms): 1,038 to 1,184 s each on 4 vCPUs (AMD EPYC).", "r²SCAN+rVV10 relaxation in our DFT code, 6 runs (100 atoms): 71 to 417 s each on 8 vCPUs (AMD EPYC, Intel Xeon).", "r²SCAN optical spectrum and HSE06 levels in our DFT code, 6 runs (100 atoms): 78 to 183 s each on 16 vCPUs (AMD EPYC)."]}